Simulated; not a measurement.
{"formula": "MgNiCuZn", "space_group": "F-43m", "property": "relaxed structure and formation energy", "method": {"name": "r²SCAN", "program": "dft", "known_error": "On alloys and other crystals with few anions or none in our tests, it missed measured formation enthalpies by 0.05 eV per atom and volumes by 1.5% on average. Its competing phases and elements may have used any of our builds. Put on one zero, their energies agreed within 0.13 meV per atom in nine of ten, but about one magnetic run in fifty ended in another state."}, "notes": ["A learned potential took the relaxation's first steps, and DFT finished it. No distortion of lower symmetry was looked for, except any that an order of spins or orbitals brings, so the crystal may be unstable against one.", "The hull is built from a list of measured and predicted phases of these elements, in the same method. Most of those were relaxed by a learned potential and then loosely by DFT, which in a few left the potential's cell as it was.", "In our tests the cohesive energies of 22 transition metals missed by 0.4 eV per atom on average, and a compound carries its elements' errors in proportion.", "The states at the Fermi level are averaged over about 0.1 eV.", "The formation energy is relative to hcp Mg, ferromagnetic fcc Ni, fcc Cu and hcp Zn.", "Our list of phases has no other structure of this formula, so none was compared."], "structure": {"cell": {"a": 5.919}, "sites": [["Mg", "4a", 0, 0, 0], ["Ni", "4c", 0.25, 0.25, 0.25], ["Cu", "4d", 0.75, 0.75, 0.75], ["Zn", "4b", 0.5, 0.5, 0.5]], "relaxed_in": "r²SCAN", "before_relaxation": {"source": "a calculated one from the Open Quantum Materials Database", "space_group": "F-43m", "cell": {"a": 5.958}, "sites": [["Mg", "4a", 0, 0, 0], ["Ni", "4c", 0.25, 0.25, 0.25], ["Cu", "4d", 0.75, 0.75, 0.75], ["Zn", "4b", 0.5, 0.5, 0.5]]}}, "values": {"formation_energy_eV_per_atom": -0.121, "energy_above_hull_meV_per_atom": 86, "cohesive_energy_eV_per_atom": 3.05, "band_gap_eV": 0.0, "states_at_fermi_level_per_eV_per_atom": 0.39, "unenhanced_sommerfeld_coefficient_mJ_per_K2_per_mol_of_atoms": 0.92, "density_g_per_cm3": 6.79, "volume_Å3_per_atom": 12.96, "magnetic_order": "none", "dimensions_of_bonding": 3, "is_polar": false, "nearest_neighbours_Å": {"Mg–Cu": 2.56, "Mg–Ni": 2.56, "Ni–Zn": 2.56}, "neighbours": {"Mg": "4 Ni at 2.56 Å, 4 Cu at 2.56 Å and 6 Zn at 2.96 Å", "Ni": "4 Mg at 2.56 Å, 4 Zn at 2.56 Å and 6 Cu at 2.96 Å", "Cu": "4 Mg at 2.56 Å, 4 Zn at 2.56 Å and 6 Ni at 2.96 Å", "Zn": "4 Ni at 2.56 Å, 4 Cu at 2.56 Å and 6 Mg at 2.96 Å"}, "lowest_mixture_of_other_formulas": [{"formula": "MgCu2", "space_group": "Fd-3m", "share_of_atoms": 0.375, "formation_energy_eV_per_atom": -0.126, "structure_is_from": "the Materials Project"}, {"formula": "MgNiZn", "space_group": "Imma", "share_of_atoms": 0.375, "formation_energy_eV_per_atom": -0.257, "structure_is_by_analogy": true}, {"formula": "NiZn", "space_group": "P4/mmm", "share_of_atoms": 0.25, "formation_energy_eV_per_atom": -0.254, "structure_is_from": "the Materials Project"}], "energy_above_that_mixture_meV_per_atom": 86}, "notes_on_the_results": {"notes": ["No lower state came from starting with parallel or opposed spins."]}, "run_times": {"relaxation_and_ground_state": ["The learned potential PET-OMat, first guess at the structure, which DFT may not use (4 atoms): 7 s on 4 vCPUs (AMD EPYC).", "r²SCAN single point, 8 runs: from 5 s (4 atoms, 9×9×9 k-mesh, light settings) to 28 s (8 atoms, 432 k-points, spin-polarised, light settings) on 4 vCPUs (Intel Xeon), summing to 96 s.", "r²SCAN relaxation, 2 runs (4 atoms, 5 steps): 11 s (9×9×9 k-mesh) and 21 s (16×16×16 k-mesh) on 4 vCPUs (Intel Xeon).", "r²SCAN single point with band energies (4 atoms, 1,024 k-points, bands at 145 k-points): 13 s on 4 vCPUs (Intel Xeon).", "Together these used 9.9 vCPU-minutes."]}}